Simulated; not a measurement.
{"step": "cyclo[C(CH2)CHCHCHCH]* → cyclo[C(CH)CHCHCHCH]* + H*", "face": "Rh(100)", "about": "Part of a network of reactions for the thermal atomic layer deposition of Rh on itself. The slab was cut from the crystal at rev-vdW-DF2's lattice (a = 3.811 Å), and is 7.6 Å thick, with its lowest 60% of atoms held. In rev-vdW-DF2 its surface energy is 14% above that of the lowest face that was tried, (111). In rev-vdW-DF2's tests of this slab with Cl, CO and an adatom, a finer k-mesh than the energies' moved an energy of adsorption by up to 0.01 eV (0.6%), a wider cell (where the site was the same) by 0.007 eV (0.4%), and more held layers by 0.02 eV (1.1%), where the percentages are of those energies' mean size.", "method": "Plane-wave PAW DFT in our DFT code. rev-vdW-DF2 made the structures and vibrations, from starts that learned potentials proposed, and r²SCAN+rVV10, optB88-vdW and RPBE are single points on those structures. optB88-vdW is close kin to rev-vdW-DF2, so their agreement shows little, and RPBE has no dispersion, so it binds large fragments too weakly. A star marks what is adsorbed. Each fragment is alone in its cell on a clean face, where a film that grows is crowded and rough. Energies are electronic, with no zero-point energy unless they say so. The slab is Rh80, with its lowest 48 atoms held, in a cell of 1.16 nm² by 22.5 Å, with a dipole correction. Its k-mesh is 2×2 shifted for structures and 3×3 for energies, which are extrapolated from a Gaussian smearing of 0.2 eV. Each energy had a search for lower electronic states. rev-vdW-DF2's also tested for a magnet, and the other methods have spin only where it found one. Wavenumbers are with the slab held still, so by the reduced mass the stretch of a bond to one of its atoms is too low, by up to about half where that atom is much the lighter. Reactants and products are each at their lowest found, and apart, from runs that aren't among those timed here. Free molecules and solids were relaxed in rev-vdW-DF2 too, in cells and meshes of their own, and each method has one cutoff for them and the slab. Atoms count as bonded within 1.22 times the sum of their covalent radii plus 0.1 Å, and hollows of different stacking aren't told apart.", "search": "The learned potential PET-MAD began 18 scans and 40 guesses with the bonds half made, and refined the lowest, which it also tried at 24 other places. Another learned potential climbed from 32 copies of the lowest tops. DFT tried 2 of the lowest paths, and a lower one may exist. Moves between sites and conformers are taken to be faster than the step. One calculator jumped between all these structures, which is the likely cause of any warning on its trajectory's energy.", "known_errors": ["Against 15 barriers of small molecules on Ru, Rh, Ir and NiAl, derived from measurements (three are those of functionals that match molecular beams, one of them RPBE), the mean absolute error was 0.41 eV (46% of the mean size) in rev-vdW-DF2, 0.50 (55%) in r²SCAN+rVV10, 0.35 (39%) in optB88-vdW and 0.16 (18%) in RPBE. On average rev-vdW-DF2 put the 7 from the gas 0.56 eV (77%) too low, the 5 splittings on the surface 0.29 eV (31%) too low and the 3 recombinations 0.28 eV (22%) too high. In rev-vdW-DF2, 29 differences between them of over 0.2 eV (0.87 on average) were 58% off, and 86% had the right sign. So rev-vdW-DF2 missed our pass mark (0.2 eV and 25%, with differences under 50% off and 85% right in sign). RPBE met it. Trends between faces are barely tested. No measured case had a halogen, a precursor or a large ligand, or was on Mo or a silicide.", "A random 162 steps were searched again on PET-MAD alone, about three times as hard and from another seed. In rev-vdW-DF2 its top was over 0.1 eV lower (about 14% of a typical barrier) in 24, and that much higher in 11. Only 10 of the lower ones were converged saddles that lead to the products, and those were at most 0.5 eV lower.", "As a test of the program alone, VASP made r²SCAN+rVV10 single points on the same structures for 1099 steps of smaller fragments without spin. Its barriers differed from our DFT code's by a mean 0.004 eV (0.6% of their mean size), and by at most 0.03."], "outcome": "The top is a saddle that was converged on DFT's forces, with a negative curvature along its mode. DFT relaxations from its two sides gave the structures before and after it. Those could stop at 0.05 eV/Å, so either may be a shelf and no true minimum.", "top_above_the_reactants_eV": {"rev-vdW-DF2": 0.84, "r²SCAN+rVV10": 0.83, "optB88-vdW": 0.95, "RPBE": 1.0, "range": "0.17 eV, 19% of their mean size (0.12 eV without RPBE)"}, "top_above_the_free_molecule_eV": {"rev-vdW-DF2": -3.22, "r²SCAN+rVV10": -3.74, "optB88-vdW": -2.95, "RPBE": -1.34, "range": "2.40 eV, 85% of their mean size (0.79 eV without RPBE)", "signs": "agree"}, "reaction_energy_eV": {"rev-vdW-DF2": 0.28, "r²SCAN+rVV10": 0.23, "optB88-vdW": 0.39, "RPBE": 0.46, "range": "0.23 eV, 68% of their mean size (0.16 eV without RPBE)", "signs": "agree"}, "rates": {"about": "By transition-state theory, at kT/h over the highest in free energy of the top and the two sides, with no tunnelling, diffusion or count of equivalent paths. Where two fragments meet, a constant is per site, and is to be multiplied by both coverages. The adsorbate's atoms vibrate harmonically on a rigid slab, with imaginary modes and those under 50 cm⁻¹ raised to that, which understates the entropy of what is loosely bound.", "°C": [200, 300, 400], "forward": {"rev-vdW-DF2_zero_point_change_to_the_top_eV": -0.19, "rev-vdW-DF2_prefactor_over_the_top_at_300_°C_per_s": "3.5e+12", "log10_rate_constant_per_s": {"rev-vdW-DF2": [5.6, 6.9, 7.8], "r²SCAN+rVV10": [5.7, 6.9, 7.8], "optB88-vdW": [4.4, 5.9, 7.0], "RPBE": [3.9, 5.4, 6.6], "range": [1.8, 1.5, 1.2], "range_without_RPBE": [1.3, 1.0, 0.8]}}, "backward": {"rev-vdW-DF2_zero_point_change_to_the_top_eV": 0.01, "rev-vdW-DF2_prefactor_over_the_top_at_300_°C_per_s": "6.6e+12", "log10_rate_constant_per_s": {"rev-vdW-DF2": [6.8, 7.9, 8.7], "r²SCAN+rVV10": [6.3, 7.5, 8.3], "optB88-vdW": [6.8, 7.9, 8.6], "RPBE": [7.0, 8.0, 8.8], "range": [0.7, 0.5, 0.5], "range_without_RPBE": [0.5, 0.4, 0.4]}}, "from_the_gas": {"about": "Of an ideal gas that is trapped at every collision, and then either leaves or takes this step, on 15 sites a nm².", "collisions_per_site_and_s_at_10_Pa": [9100.0, 8300.0, 7700.0], "log10_chance_per_collision": {"rev-vdW-DF2": [0.0, 0.0, 0.0], "r²SCAN+rVV10": [0.0, 0.0, 0.0], "optB88-vdW": [0.0, 0.0, 0.0], "RPBE": [0.0, 0.0, 0.0], "range": [0.0, 0.0, 0.0], "range_without_RPBE": [0.0, 0.0, 0.0]}}}, "in_rev-vdW-DF2": {"apart": {"cyclo[C(CH2)CHCHCHCH]*": "C to 1 Rh (×6)", "cyclo[C(CH)CHCHCHCH]*": "C to 2 Rh (×2); C to 1 Rh (×4)", "H*": "H to 2 Rh"}, "along_the_path": {"before": {"eV_against_the_top_on_the_structures_mesh": -0.62, "parting_C1–H3_Å": 1.1, "bonded": "C to 1 Rh (×6)"}, "top": {"eV_against_the_top_on_the_structures_mesh": 0.0, "parting_C1–H3_Å": 1.64, "bonded": "C to 2 Rh (×2); H to 1 Rh; C to 1 Rh (×4)"}, "after": {"eV_against_the_top_on_the_structures_mesh": -0.59, "parting_C1–H3_Å": 2.9, "bonded": "C to 2 Rh (×2); H to 2 Rh; C to 1 Rh (×4)"}}, "at_the_top": {"bonds_to_the_slab_Å": {"C1–Rh(s)": [2.1, 2.12], "H3–Rh(s)": [1.61], "C4–Rh(s)": [2.37, 2.42], "C5–Rh(s)": [2.09], "C7–Rh(s)": [2.21], "C9–Rh(s)": [2.21], "C11–Rh(s)": [2.08]}, "own_bonds_Å": {"C1–C4": 1.5, "C4–C5": 1.47, "C5–C7": 1.48, "C7–C9": 1.48, "C4–C11": 1.47, "C9–C11": 1.48}, "bader_charge_e": -0.36, "bader_charges_e": {"C1": -0.2, "C4": -0.09, "C5": -0.09, "C7": -0.09, "C9": -0.09, "C11": -0.09}, "work_function_eV": {"clean": 5.37, "with_it": 4.59}, "d_band_centre_of_the_bonded_atoms_when_clean_eV": -1.69, "largest_move_of_a_slab_atom_Å": 0.22, "wavenumbers_cm-1": "819i 124 148 210 322 365 390 409 483 527 585 600 631 724 729 755 792 819 848 862 916 940 1004 1068 1122 1143 1225 1243 1267 1309 1867 2921 3016 3028 3046 3054", "structure_Å": "C1 0.00 0.00 1.63; H2 -0.32 -0.59 2.51; H3 1.54 -0.52 1.81; C4 0.02 1.48 1.84; C5 -1.15 2.35 2.01; H6 -2.07 2.01 2.49; C7 -0.71 3.75 2.05; H8 -1.24 4.49 2.66; C9 0.77 3.75 2.03; H10 1.32 4.47 2.65; C11 1.21 2.34 1.97; H12 2.13 1.99 2.46; Rh(s) -1.28 -0.70 0.11; Rh(s) 1.41 -0.73 0.21; Rh(s) -1.36 1.97 -0.03; Rh(s) 1.44 1.98 -0.06; Rh(s) -1.30 4.61 0.10; Rh(s) 1.37 4.61 0.09"}}, "notes": ["No barrier was sought between the gas and its adsorbed state."], "run_times": ["a search for a fragment's poses with the learned potential PET-MAD (92 atoms): 626 s on 16 vCPUs (AMD EPYC).", "a search for a step's saddles with the learned potential PET-MAD (92 atoms): 395 s on 16 vCPUs (AMD EPYC).", "rev-vdW-DF2 search for a saddle and its ends in our DFT code, with the learned potential PET-MAD choosing the steps (92 atoms): 840 s on 16 vCPUs (AMD EPYC).", "rev-vdW-DF2 relaxation of a slab in our DFT code (80 atoms): 67 s on 16 vCPUs (Intel Xeon).", "rev-vdW-DF2 single point on a slab in our DFT code, with a search for lower electronic states, 3 runs (80 to 92 atoms): 26 to 531 s each on 16 vCPUs (AMD EPYC).", "r²SCAN+rVV10 single point on a slab in our DFT code, with a search for lower electronic states, 2 runs (80 to 92 atoms): 164 to 309 s each on 16 vCPUs (AMD EPYC, Intel Xeon).", "optB88-vdW single point on a slab in our DFT code, with a search for lower electronic states, 2 runs (80 to 92 atoms): 98 to 188 s each on 16 vCPUs (Intel Xeon).", "RPBE single point on a slab in our DFT code, with a search for lower electronic states, 2 runs (80 to 92 atoms): 41 to 51 s each on 16 vCPUs (AMD EPYC, Intel Xeon).", "searches for saddles and their ends with a learned potential, and not DFT (92 atoms): 13 s on one shared H100.", "rev-vdW-DF2 force constants of an adsorbate by finite differences in our DFT code, 2 runs (92 atoms): 948 to 1,845 s each on 16 vCPUs (Intel Xeon)."]}